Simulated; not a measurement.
{"formula": "Sc10Ge3As3", "space_group": "P-62m", "property": "magnetic ground state among collinear orders", "method": {"name": "r²SCAN", "program": "dft", "known_error": "On metals with no moment on V to Ni or in an f shell in our tests, it told rightly whether a magnet has a net moment or is an antiferromagnet in 4 of 7, gave moments to 7 of 18 that have no magnetic order, and made weak magnets' moments several times too large. Its competing phases and elements may have used any of our builds. Put on one zero, their energies agreed within 0.13 meV per atom in nine of ten, but about one magnetic run in fifty ended in another state."}, "structure": {"cell": {"a": 7.926, "c": 5.806}, "sites": [["Sc", "3f", 0.2445, 0, 0], ["Sc", "3g", 0.7546, 0, 0.5], ["Sc", "4h", "1/3", "2/3", 0.2501], ["Ge", "3f", 0.6107, 0, 0], ["As", "3g", 0.3878, 0, 0.5]], "relaxed_in": "r²SCAN", "starting_structure": "a calculated one from the Alexandria database"}, "values": {"magnetic_order": "none", "kind_of_order_is_decided_in_this_method": true, "net_moment_μB_per_formula_unit": 0.0}, "ground_state": {"method": "r²SCAN", "program": "dft", "energy_above_hull_meV_per_atom": 3}, "notes_on_the_results": {"notes": ["No lower state came from starting with parallel or opposed spins."]}}